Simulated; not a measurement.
{"formula": "TiRu", "space_group": "Pm-3m", "property": "relaxed structure and formation energy", "method": {"name": "r²SCAN", "program": "dft", "known_error": "On alloys and other crystals with few anions or none in our tests, it missed measured formation enthalpies by 0.05 eV per atom and volumes by 1.5% on average."}, "notes": ["A learned potential took the relaxation's first steps, and DFT finished it. No distortion of lower symmetry was looked for, except any that an order of spins or orbitals brings, so the crystal may be unstable against one.", "The hull is built from a list of measured and predicted phases of these elements, in the same method. Most of those were relaxed by a learned potential and then loosely by DFT, which in a few left the potential's cell as it was.", "In our tests the cohesive energies of 22 transition metals missed by 0.4 eV per atom on average, and a compound carries its elements' errors in proportion.", "The states at the Fermi level are averaged over about 0.1 eV.", "The formation energy is relative to ω-Ti (lower in r²SCAN than its usual form) and hcp Ru.", "Our list of phases has no other structure of this formula, so none was compared."], "structure": {"cell": {"a": 3.066}, "sites": [["Ti", "1a", 0, 0, 0], ["Ru", "1b", 0.5, 0.5, 0.5]], "relaxed_in": "r²SCAN", "before_relaxation": {"source": "a measured one from the Crystallography Open Database", "space_group": "Pm-3m", "cell": {"a": 3.07}, "sites": [["Ti", "1a", 0, 0, 0], ["Ru", "1b", 0.5, 0.5, 0.5]]}}, "values": {"formation_energy_eV_per_atom": -0.839, "energy_above_hull_meV_per_atom": 0, "cohesive_energy_eV_per_atom": 6.33, "band_gap_eV": 0.0, "states_at_fermi_level_per_eV_per_atom": 0.23, "unenhanced_sommerfeld_coefficient_mJ_per_K2_per_mol_of_atoms": 0.53, "density_g_per_cm3": 8.58, "volume_Å3_per_atom": 14.42, "magnetic_order": "none", "dimensions_of_bonding": 3, "is_polar": false, "nearest_neighbours_Å": {"Ti–Ru": 2.66}, "neighbours": {"Ti": "8 Ru at 2.66 Å and 6 Ti at 3.07 Å", "Ru": "8 Ti at 2.66 Å and 6 Ru at 3.07 Å"}, "lowest_mixture_of_other_formulas": [{"formula": "Ti3Ru2", "space_group": "P4/mmm", "share_of_atoms": 0.833, "formation_energy_eV_per_atom": -0.663, "structure_is_from": "Alexandria"}, {"formula": "Ru", "share_of_atoms": 0.167}], "energy_above_that_mixture_meV_per_atom": -286}, "measured": ["Measured at an unlisted temperature: a = 3.070 Å (Russian Metallurgy, page 155, 1973; COD 1537946). The relaxed volume is 0.4% smaller.", "The measured enthalpy of formation is −0.798 eV per atom, by calorimetry, taken here to be of the form with space group Pm-3m (quoted by Mahata, arXiv:2601.01326, 2026).", "The measured melting point is 2403 ± 50 K (assessed by the Alloy Phase Diagram Program).", "A measured enthalpy of formation is usually for about 298 K, and from the elements in their standard states. It includes zero-point motion and the heat that the compound and its elements take up from 0 K, which a calculated formation energy leaves out.", "Measured: band gap 0 eV (B2, a metal, no gap).", "Measured: formation enthalpy -154 kJ/mol (calorimetry).", "Measured: formation enthalpy -154 kJ/mol (by calorimetry).", "Measured: volume 14.42 Å³/atom (diffraction)."], "notes_on_the_results": {"notes": ["The relaxed crystal is itself among the listed phases, one from the Materials Project, and the Materials Project or the COD lists a sample in its space group.", "No lower state came from starting with parallel spins.", "Its electrons could fill whole bands, but these overlap the next by at least 1.81 eV."]}, "run_times": {"relaxation_and_ground_state": ["r²SCAN single point, 4 runs (2 atoms): from 1 s (2,048 k-points, light settings) to 4 s (2,048 k-points, spin-polarised, light settings) on 4 vCPUs (Intel Xeon), summing to 10 s.", "r²SCAN relaxation, 2 runs (2 atoms, 4 steps): 7 s (6,750 k-points) and 8 s (3,456 k-points) on 4 vCPUs (Intel Xeon).", "r²SCAN single point with band energies (2 atoms, 1,458 k-points, bands at 248 k-points): 2 s on 4 vCPUs (Intel Xeon).", "Together these used 1.8 vCPU-minutes."]}}